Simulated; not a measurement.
{"formula": "C28H28CuN2O8", "space_group": "P-1", "property": "refractive index and optical absorption", "method": {"name": "r²SCAN+rVV10 by independent particles, moved to HSE06's gap, without excitons, local fields, phonons or spin–orbit coupling", "program": "dft", "known_error": "We have no test on magnets, and in our tests on 54 other crystals with direct gaps over 1.2 eV, it missed the refractive index measured below the gap by 3% on average."}, "notes": ["The onsets share the error of HSE06's gap. In our tests on nine magnetic oxides of copper, HSE06's gap was always wider than the measured one, by 1.4 eV on average.", "Coordinates of k are in the reciprocal axes of the conventional cell.", "The remaining notes are on the crystal's structure and ground state.", "r²SCAN binds monovalent Cu in oxides too weakly against divalent Cu and the metal, by about 0.1 eV for each Cu atom in our test against measurement. So it makes Cu₂O unstable against CuO and Cu, though the real one is stable.", "Without a U, the gap in r²SCAN+rVV10 of a compound with moments on an open d shell can be several times too narrow.", "r²SCAN+rVV10 can choose the wrong magnetic order, or give one to a crystal that really has none."], "caution": "Some of these results are doubtful; see the notes after them.", "structure": {"cell": {"a": 7.532, "b": 7.584, "c": 11.101, "alpha": 83.39, "beta": 77.68, "gamma": 88.39}, "sites": [["N", "2i", 0.1464, 0.7794, 0.9754], ["H", "2i", 0.0366, 0.6533, 0.1486], ["H", "2i", 0.0983, 0.6446, 0.6828], ["H", "2i", 0.141, 0.1895, 0.6285], ["H", "2i", 0.2014, 0.5021, 0.356], ["H", "2i", 0.1897, 0.3632, 0.1073], ["H", "2i", 0.2769, 0.2896, 0.3155], ["H", "2i", 0.2696, 0.8871, 0.7997], ["H", "2i", 0.3185, 0.3633, 0.4524], ["H", "2i", 0.3177, 0.1035, 1.0215], ["H", "2i", 0.388, 0.7902, 0.571], ["H", "2i", 0.4351, 0.6088, 0.7443], ["H", "2i", 0.444, 0.2937, 0.7848], ["H", "2i", 0.4303, 0.9979, 0.2663], ["H", "2i", 0.4561, 0.7231, 0.0848], ["Cu", "1a", 0, 0, 0], ["C", "2i", 0.0258, 0.1989, 0.5837], ["C", "2i", 0.0432, 0.2843, 0.4647], ["C", "2i", 0.1091, 0.7107, 0.5894], ["C", "2i", 0.1271, 0.6367, 0.0606], ["C", "2i", 0.1378, 0.8802, 0.3508], ["C", "2i", 0.1519, 0.9686, 0.2235], ["C", "2i", 0.2196, 0.3645, 0.3934], ["C", "2i", 0.2134, 0.4769, 0.0372], ["C", "2i", 0.2587, 0.7687, 0.8652], ["C", "2i", 0.2718, 0.7891, 0.528], ["C", "2i", 0.2885, 0.8748, 0.4078], ["C", "2i", 0.3247, 0.4622, 0.9211], ["C", "2i", 0.3494, 0.6133, 0.8356], ["C", "2i", 0.4134, 0.2899, 0.8859], ["O", "2i", 0.0126, 0.9687, 0.1761], ["O", "2i", 0.3039, 0.1404, 0.9353], ["O", "2i", 0.3028, 0.0385, 0.1674], ["O", "2i", 0.4489, 0.9491, 0.3503]], "relaxed_in": "r²SCAN+rVV10", "starting_structure": "a measured one from the Crystallography Open Database"}, "values": {"refractive_index_at_long_wavelengths": 1.72, "electronic_permittivity": 2.97, "refractive_index_at_589_nm": 1.76, "refractive_index_at_589_nm_by_polarisation": {"at 28° from b": 1.64, "at 11° from a": 1.76, "at 37° from c": 1.88}, "birefringence_at_long_wavelengths": 0.215, "birefringence_at_589_nm": 0.236, "abbe_number": 26, "onset_of_direct_absorption_at_1_per_μm_eV": 4.3, "onset_above_band_gap_eV": 1.44, "onset_of_direct_absorption_at_10_per_μm_eV": 4.87, "direct_absorption_at_589_nm_per_μm": 0, "efficiency_of_an_ideal_solar_cell_0.5_μm_thick_by_direct_absorption_percent": 0.8}, "ground_state": {"method": "r²SCAN+rVV10", "program": "dft", "energy_above_hull_meV_per_atom": 183, "magnetic_order": "ferromagnetic", "kind_of_order_is_decided_in_this_method": false}, "notes_on_the_results": {"notes": ["Every transition is moved up by 1.49 eV, which makes the least direct gap 2.87 eV, as in HSE06. That is also its band gap, to within 0.02 eV.", "The transition across r²SCAN+rVV10's least direct gap, at the zone-boundary point k = (0, 0.5, 0), is forbidden or nearly so: its Kane energy 2|p|²/m is under 0.01 eV. The first transition at that point whose mean Kane energy is 1 eV or more lies 1.98 eV higher.", "Direct absorption that is under 1 per μm, but can still matter in a thick piece, begins at the least direct gap of 2.87 eV.", "Some polarisation reaches 1 per μm at 4.15 eV, and at 4.85 eV all of them do, a spread of 0.70 eV. The first polarisation lies at 23° from c and the last at 34° from b, 82° apart. In between, the strongest absorption falls back to 1.8 per μm, at 4.24 eV.", "Up to 10 eV, the mean ε₂, smoothed, has peaks of 2.4 at 5.0 eV, 3.8 at 6.3 eV and 3.3 at 7.4 eV.", "Sunlight (AM1.5G) offers 2.6 mA/cm² above the band gap of 2.87 eV, of which a film 500 nm thick on a mirror, with no reflection at its front, absorbs 0.4. With only the radiative loss of a perfect absorber with that gap, a film's efficiency would be 0.8%. That is as uncertain as the absorption near the edge.", "The shift exceeds the gap that it corrects, so the strength of the absorption near the edge is uncertain. Where that absorption is strong, the index is uncertain too, even at long wavelengths. In a magnet one shift for all transitions is crude, and those within an ion's own shell, which colour many such crystals, are missing. Local fields would lower the index and the absorption most for light polarised perpendicular to its chains.", "The remaining notes are on the crystal's structure and ground state.", "The magnetic order is undecided, since the lowest states are too close to rank with confidence. The spins lie 7.5 Å or more apart and hardly couple, so they would be paramagnetic at all but the lowest temperatures."]}, "run_times": {"this_property": ["HSE06 single point with band energies (67 atoms, 12 k-points, bands at 6 k-points, spin-polarised): 67 s on 32 vCPUs (AMD EPYC).", "r²SCAN+rVV10 single point with independent-particle optics, 2 runs (67 atoms, 90 k-points, spin-polarised): 3.0 min (1 k-point for the optics, 79 empty bands) and 73 min (154 empty bands) on 16 vCPUs (AMD EPYC).", "Together these used 21 vCPU-hours."]}}